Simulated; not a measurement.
{"material": "amorphous Ga₀.₆Ti₀.₄O₁.₄₆N₀.₁₆ on 4H-SiC", "family": "amorphous insulators on GaN and silicon carbide", "design": {"channel": "4H-SiC", "host": "Ga", "guest": "Ti", "share": 0.4, "nitrogen": 0.1}, "what": "one periodic stack of amorphous Ga₀.₆Ti₀.₄O₁.₄₆N₀.₁₆ and 4H-SiC(0001), with two interfaces", "formula": "Ga24Ti16C120H24N8O68Si120", "method": "Quenched from the melt with the learned potential PET-MAD, and partly relaxed in r²SCAN with the channel's inner planes held. The barriers use this stack's line-up, HSE06 edges for the channel, and dielectric-dependent PBE0 edges for the vibrating glass. The channel is two mirrored halves, whose backs are capped with hydrogen and face each other across a gap.", "check_against_measurements": {"summary": "Barriers for holes were compared with 18 photoemission values from three groups, mostly of simple oxides on GaN. A change of insulator within one group's values was 0.63 eV off, against 1.03 eV for predicting no change, but among the metal oxides alone it was hardly better than predicting no change. Barriers for electrons failed the same check (1.6 eV off, no better than no change), and oxynitrides, the interface's own dipole and the other properties are unchecked.", "properties": {"barrier for holes": {"bar": "missed, with an error in a change of 0.63 eV, where 0.5 was allowed and predicting no change gives 1.03", "least_change_taken_as_resolved": "0.65 eV"}}, "failed": {"barrier for electrons": "an error in a change of 1.63 eV, against a bar of 0.50 and 1.60 for predicting no change"}}, "known_limit": "Against 12 measured cases on GaN and SiC, ten of this method's conduction edges were within about 0.8 eV, as often high as low. MgO's was about 3 eV too low, and that of an oxide of Al and Ti 1.5 eV too high. So a change in the barrier for electrons between insulators was no better than predicting none.", "caveats": ["By our own rule, a cell is partly crystallised if its cations' strongest Bragg peak is over half a perfect crystal's. Glassy ones have 0.15 to 0.4 of it, and some lie between.", "The hybrid's gaps of these glasses can miss those of real films by about 2 eV either way. Silica's is 9.9 eV against a measured 8.9 (Afanas'ev and Stesmans, 2000), and MgO's barriers on GaN are 2.3 eV for holes and 0.1 for electrons, against a measured 1.2 and 2.8 (Supardan and colleagues, 2019)."], "quench_ps": 14.4, "partly_crystallised": false, "strongest_bragg_peak_of_the_cations": 0.346, "barriers_ev": {"electrons": 0.012, "holes": 1.7}, "r2scan_gap_at_one_k_point_ev": 1.682, "largest_force_left_ev_angstrom": 0.083, "structure_from_learned_potential": {"lattice_angstrom": [[9.228, 5.328, 0.0], [-9.228, 5.328, 0.0], [0.0, 0.0, 44.84]], "sites_fractional": [["Si", 0.9969, 0.5007, 0.6107], ["Si", 0.1613, 0.8324, 0.6113], ["Si", 0.9973, 0.999, 0.6112], ["Si", 0.1669, 0.3346, 0.6125], ["Si", 0.3306, 0.6652, 0.6111], ["Si", 0.3278, 0.1615, 0.6113], ["Si", 0.4957, 0.4954, 0.6129], ["Si", 0.665, 0.8362, 0.6112], ["Si", 0.4968, 0.9988, 0.61], ["Si", 0.6619, 0.3321, 0.6111], ["Si", 0.8289, 0.6663, 0.6114], ["Si", 0.8282, 0.1685, 0.6121], ["C", 0.164, 0.6666, 0.5974], ["C", 0.3292, 0.9965, 0.5968], ["C", 0.1637, 0.1658, 0.5976], ["C", 0.3329, 0.4998, 0.5976], ["C", 0.4976, 0.8323, 0.5972], ["C", 0.4957, 0.3306, 0.5974], ["C", 0.6619, 0.6657, 0.5984], ["C", 0.8321, 0.0029, 0.5976], ["C", 0.6637, 0.1672, 0.5966], ["C", 0.829, 0.4994, 0.5973], ["C", 0.9955, 0.8319, 0.5968], ["C", 0.9979, 0.3332, 0.5984], ["Si", 0.1662, 0.6667, 0.5551], ["Si", 0.3325, 0.9994, 0.5549], ["Si", 0.1661, 0.1666, 0.5554], ["Si", 0.3336, 0.4998, 0.5554], ["Si", 0.4996, 0.8329, 0.555], ["Si", 0.4991, 0.3328, 0.5553], ["Si", 0.6655, 0.6663, 0.5556], ["Si", 0.8334, 0.0009, 0.5553], ["Si", 0.6663, 0.1671, 0.5549], ["Si", 0.8324, 0.4999, 0.5551], ["Si", 0.9993, 0.8331, 0.555], ["Si", 0.9996, 0.3331, 0.5556], ["C", 0.1667, 0.5, 0.5411], ["C", 0.3333, 0.8333, 0.5411], ["C", 0.1667, 1.0, 0.5411], ["C", 0.3333, 0.3333, 0.5411], ["C", 0.5, 0.6667, 0.5411], ["C", 0.5, 0.1667, 0.5411], ["C", 0.6667, 0.5, 0.5411], ["C", 0.8333, 0.8333, 0.5411], ["C", 0.6667, 1.0, 0.5411], ["C", 0.8333, 0.3333, 0.5411], ["C", 0.0, 0.6667, 0.5411], ["C", 0.0, 0.1667, 0.5411], ["Si", 0.1667, 0.5, 0.4988], ["Si", 0.3333, 0.8333, 0.4988], ["Si", 0.1667, 1.0, 0.4988], ["Si", 0.3333, 0.3333, 0.4988], ["Si", 0.5, 0.6667, 0.4988], ["Si", 0.5, 0.1667, 0.4988], ["Si", 0.6667, 0.5, 0.4988], ["Si", 0.8333, 0.8333, 0.4988], ["Si", 0.6667, 1.0, 0.4988], ["Si", 0.8333, 0.3333, 0.4988], ["Si", 0.0, 0.6667, 0.4988], ["Si", 0.0, 0.1667, 0.4988], ["C", 0.1667, 0.6667, 0.4848], ["C", 0.3333, 0.0, 0.4848], ["C", 0.1667, 0.1667, 0.4848], ["C", 0.3333, 0.5, 0.4848], ["C", 0.5, 0.8333, 0.4848], ["C", 0.5, 0.3333, 0.4848], ["C", 0.6667, 0.6667, 0.4848], ["C", 0.8333, 0.0, 0.4848], ["C", 0.6667, 0.1667, 0.4848], ["C", 0.8333, 0.5, 0.4848], ["C", 0.0, 0.8333, 0.4848], ["C", 0.0, 0.3333, 0.4848], ["Si", 0.1667, 0.6667, 0.4427], ["Si", 0.3333, 0.0, 0.4427], ["Si", 0.1667, 0.1667, 0.4427], ["Si", 0.3333, 0.5, 0.4427], ["Si", 0.5, 0.8333, 0.4427], ["Si", 0.5, 0.3333, 0.4427], ["Si", 0.6667, 0.6667, 0.4427], ["Si", 0.8333, 0.0, 0.4427], ["Si", 0.6667, 0.1667, 0.4427], ["Si", 0.8333, 0.5, 0.4427], ["Si", 0.0, 0.8333, 0.4427], ["Si", 0.0, 0.3333, 0.4427], ["C", 1.0, 0.5, 0.4288], ["C", 0.1667, 0.8333, 0.4288], ["C", 0.0, 0.0, 0.4288], ["C", 0.1667, 0.3333, 0.4288], ["C", 0.3333, 0.6667, 0.4288], ["C", 0.3333, 0.1667, 0.4288], ["C", 0.5, 0.5, 0.4288], ["C", 0.6667, 0.8333, 0.4288], ["C", 0.5, 1.0, 0.4288], ["C", 0.6667, 0.3333, 0.4288], ["C", 0.8333, 0.6667, 0.4288], ["C", 0.8333, 0.1667, 0.4288], ["Si", 1.0, 0.5, 0.3865], ["Si", 0.1667, 0.8333, 0.3865], ["Si", 0.0, 0.0, 0.3865], ["Si", 0.1667, 0.3333, 0.3865], ["Si", 0.3333, 0.6667, 0.3865], ["Si", 0.3333, 0.1667, 0.3865], ["Si", 0.5, 0.5, 0.3865], ["Si", 0.6667, 0.8333, 0.3865], ["Si", 0.5, 1.0, 0.3865], ["Si", 0.6667, 0.3333, 0.3865], ["Si", 0.8333, 0.6667, 0.3865], ["Si", 0.8333, 0.1667, 0.3865], ["C", 0.1667, 0.6667, 0.3725], ["C", 0.3333, 0.0, 0.3725], ["C", 0.1667, 0.1667, 0.3725], ["C", 0.3333, 0.5, 0.3725], ["C", 0.5, 0.8333, 0.3725], ["C", 0.5, 0.3333, 0.3725], ["C", 0.6667, 0.6667, 0.3725], ["C", 0.8333, 0.0, 0.3725], ["C", 0.6667, 0.1667, 0.3725], ["C", 0.8333, 0.5, 0.3725], ["C", 0.0, 0.8333, 0.3725], ["C", 0.0, 0.3333, 0.3725], ["H", 0.1667, 0.6667, 0.3486], ["H", 0.3333, 0.0, 0.3486], ["H", 0.1667, 0.1667, 0.3486], ["H", 0.3333, 0.5, 0.3486], ["H", 0.5, 0.8333, 0.3486], ["H", 0.5, 0.3333, 0.3486], ["H", 0.6667, 0.6667, 0.3486], ["H", 0.8333, 0.0, 0.3486], ["H", 0.6667, 0.1667, 0.3486], ["H", 0.8333, 0.5, 0.3486], ["H", 0.0, 0.8333, 0.3486], ["H", 0.0, 0.3333, 0.3486], ["Si", 0.0059, 0.5052, 0.9997], ["Si", 0.1687, 0.8384, 0.001], ["Si", 0.0025, 0.0108, 0.9988], ["Si", 0.1696, 0.3366, 0.0003], ["Si", 0.3361, 0.6718, 0.0016], ["Si", 0.3381, 0.1721, 0.001], ["Si", 0.5074, 0.5062, 0.0006], ["Si", 0.6701, 0.8384, 0.0013], ["Si", 0.5009, 0.0028, 0.9994], ["Si", 0.6695, 0.3358, 0.9987], ["Si", 0.8407, 0.6767, 0.9984], ["Si", 0.8331, 0.1715, 0.0005], ["C", 0.1692, 0.6711, 0.0149], ["C", 0.3364, 0.0044, 0.0142], ["C", 0.171, 0.1715, 0.0142], ["C", 0.3376, 0.5043, 0.0139], ["C", 0.5024, 0.8376, 0.0143], ["C", 0.5052, 0.3381, 0.014], ["C", 0.6723, 0.6721, 0.0142], ["C", 0.835, 0.0057, 0.0144], ["C", 0.6663, 0.1701, 0.0138], ["C", 0.8365, 0.505, 0.012], ["C", 0.0027, 0.8411, 0.0136], ["C", 0.0021, 0.3366, 0.0141], ["Si", 0.1668, 0.6672, 0.0565], ["Si", 0.3339, 0.0007, 0.0562], ["Si", 0.167, 0.1671, 0.0561], ["Si", 0.334, 0.5006, 0.0562], ["Si", 0.5003, 0.8342, 0.0564], ["Si", 0.5012, 0.3341, 0.0561], ["Si", 0.668, 0.6676, 0.0562], ["Si", 0.8339, 0.001, 0.0562], ["Si", 0.6663, 0.1673, 0.056], ["Si", 0.8337, 0.5009, 0.0553], ["Si", 0.0001, 0.8346, 0.0557], ["Si", 0.0003, 0.3338, 0.0561], ["C", 0.1667, 0.5, 0.0701], ["C", 0.3333, 0.8333, 0.0701], ["C", 0.1667, 1.0, 0.0701], ["C", 0.3333, 0.3333, 0.0701], ["C", 0.5, 0.6667, 0.0701], ["C", 0.5, 0.1667, 0.0701], ["C", 0.6667, 0.5, 0.0701], ["C", 0.8333, 0.8333, 0.0701], ["C", 0.6667, 1.0, 0.0701], ["C", 0.8333, 0.3333, 0.0701], ["C", 0.0, 0.6667, 0.0701], ["C", 0.0, 0.1667, 0.0701], ["Si", 0.1667, 0.5, 0.1123], ["Si", 0.3333, 0.8333, 0.1123], ["Si", 0.1667, 1.0, 0.1123], ["Si", 0.3333, 0.3333, 0.1123], ["Si", 0.5, 0.6667, 0.1123], ["Si", 0.5, 0.1667, 0.1123], ["Si", 0.6667, 0.5, 0.1123], ["Si", 0.8333, 0.8333, 0.1123], ["Si", 0.6667, 1.0, 0.1123], ["Si", 0.8333, 0.3333, 0.1123], ["Si", 0.0, 0.6667, 0.1123], ["Si", 0.0, 0.1667, 0.1123], ["C", 0.1667, 0.6667, 0.1264], ["C", 0.3333, 0.0, 0.1264], ["C", 0.1667, 0.1667, 0.1264], ["C", 0.3333, 0.5, 0.1264], ["C", 0.5, 0.8333, 0.1264], ["C", 0.5, 0.3333, 0.1264], ["C", 0.6667, 0.6667, 0.1264], ["C", 0.8333, 0.0, 0.1264], ["C", 0.6667, 0.1667, 0.1264], ["C", 0.8333, 0.5, 0.1264], ["C", 0.0, 0.8333, 0.1264], ["C", 0.0, 0.3333, 0.1264], ["Si", 0.1667, 0.6667, 0.1685], ["Si", 0.3333, 0.0, 0.1685], ["Si", 0.1667, 0.1667, 0.1685], ["Si", 0.3333, 0.5, 0.1685], ["Si", 0.5, 0.8333, 0.1685], ["Si", 0.5, 0.3333, 0.1685], ["Si", 0.6667, 0.6667, 0.1685], ["Si", 0.8333, 0.0, 0.1685], ["Si", 0.6667, 0.1667, 0.1685], ["Si", 0.8333, 0.5, 0.1685], ["Si", 0.0, 0.8333, 0.1685], ["Si", 0.0, 0.3333, 0.1685], ["C", 1.0, 0.5, 0.1824], ["C", 0.1667, 0.8333, 0.1824], ["C", 0.0, 0.0, 0.1824], ["C", 0.1667, 0.3333, 0.1824], ["C", 0.3333, 0.6667, 0.1824], ["C", 0.3333, 0.1667, 0.1824], ["C", 0.5, 0.5, 0.1824], ["C", 0.6667, 0.8333, 0.1824], ["C", 0.5, 1.0, 0.1824], ["C", 0.6667, 0.3333, 0.1824], ["C", 0.8333, 0.6667, 0.1824], ["C", 0.8333, 0.1667, 0.1824], ["Si", 1.0, 0.5, 0.2246], ["Si", 0.1667, 0.8333, 0.2246], ["Si", 0.0, 0.0, 0.2246], ["Si", 0.1667, 0.3333, 0.2246], ["Si", 0.3333, 0.6667, 0.2246], ["Si", 0.3333, 0.1667, 0.2246], ["Si", 0.5, 0.5, 0.2246], ["Si", 0.6667, 0.8333, 0.2246], ["Si", 0.5, 1.0, 0.2246], ["Si", 0.6667, 0.3333, 0.2246], ["Si", 0.8333, 0.6667, 0.2246], ["Si", 0.8333, 0.1667, 0.2246], ["C", 0.1667, 0.6667, 0.2387], ["C", 0.3333, 0.0, 0.2387], ["C", 0.1667, 0.1667, 0.2387], ["C", 0.3333, 0.5, 0.2387], ["C", 0.5, 0.8333, 0.2387], ["C", 0.5, 0.3333, 0.2387], ["C", 0.6667, 0.6667, 0.2387], ["C", 0.8333, 0.0, 0.2387], ["C", 0.6667, 0.1667, 0.2387], ["C", 0.8333, 0.5, 0.2387], ["C", 0.0, 0.8333, 0.2387], ["C", 0.0, 0.3333, 0.2387], ["H", 0.1667, 0.6667, 0.2625], ["H", 0.3333, 0.0, 0.2625], ["H", 0.1667, 0.1667, 0.2625], ["H", 0.3333, 0.5, 0.2625], ["H", 0.5, 0.8333, 0.2625], ["H", 0.5, 0.3333, 0.2625], ["H", 0.6667, 0.6667, 0.2625], ["H", 0.8333, 0.0, 0.2625], ["H", 0.6667, 0.1667, 0.2625], ["H", 0.8333, 0.5, 0.2625], ["H", 0.0, 0.8333, 0.2625], ["H", 0.0, 0.3333, 0.2625], ["O", 0.4511, 0.375, 0.8655], ["Ti", 0.1688, 0.0129, 0.6757], ["Ti", 0.2958, 0.7013, 0.8804], ["Ti", 0.5814, 0.003, 0.8281], ["Ga", 0.4568, 0.9685, 0.7232], ["O", 0.5036, 0.0048, 0.6464], ["O", 0.073, 0.9804, 0.7637], ["O", 0.6343, 0.5088, 0.7296], ["O", 0.5636, 0.1447, 0.8464], ["O", 0.1926, 0.1739, 0.8183], ["O", 0.1769, 0.3435, 0.6482], ["Ga", 0.493, 0.163, 0.6686], ["O", 0.5499, 0.2357, 0.9098], ["O", 0.3748, 0.8655, 0.8544], ["Ti", 0.1183, 0.0933, 0.8534], ["Ga", 0.6557, 0.9163, 0.8935], ["Ga", 0.3229, 0.1812, 0.7234], ["O", 0.4718, 0.3096, 0.6944], ["O", 0.4698, 0.8168, 0.9073], ["Ti", 0.2049, 0.8687, 0.8452], ["O", 0.3093, 0.5532, 0.857], ["O", 0.6771, 0.8395, 0.9646], ["O", 0.4926, 0.4758, 0.6495], ["O", 0.216, 0.7682, 0.9145], ["N", 0.1438, 0.6707, 0.6996], ["Ga", 0.4661, 0.1986, 0.8711], ["O", 0.8217, 0.9972, 0.6937], ["O", 0.1765, 0.3452, 0.9638], ["O", 0.7609, 0.8414, 0.9132], ["O", 0.6979, 0.6936, 0.8539], ["O", 0.3273, 0.6651, 0.6475], ["Ti", 0.927, 0.5168, 0.8803], ["O", 0.6689, 0.6805, 0.6897], ["Ga", 0.3282, 0.7092, 0.7782], ["O", 0.1231, 0.2359, 0.881], ["N", 0.2904, 0.9941, 0.7087], ["O", 0.0213, 0.5084, 0.9636], ["O", 0.6156, 0.5274, 0.9138], ["O", 0.6597, 0.9154, 0.8522], ["O", 0.3289, 0.3037, 0.9188], ["Ga", 0.8375, 0.0122, 0.9412], ["O", 0.5317, 0.5132, 0.9641], ["Ti", 0.6482, 0.4939, 0.6831], ["Ga", 0.1388, 0.5207, 0.8345], ["Ga", 0.6898, 0.6883, 0.9411], ["N", 0.8231, 0.4944, 0.6935], ["O", 0.0112, 0.8895, 0.8441], ["O", 0.8171, 0.1667, 0.9639], ["Ti", 0.317, 0.6635, 0.6875], ["O", 0.9246, 0.0655, 0.8506], ["N", 0.0036, 0.0377, 0.9614], ["Ti", 0.0044, 0.6644, 0.6745], ["Ti", 0.6402, 0.5271, 0.8723], ["O", 0.7312, 0.8095, 0.743], ["O", 0.4796, 0.8359, 0.6975], ["Ga", 0.6525, 0.9985, 0.6728], ["N", 0.3181, 0.1392, 0.6494], ["N", 0.7882, 0.1083, 0.9076], ["O", 0.4956, 0.9949, 0.9628], ["O", 0.987, 0.5058, 0.6474], ["Ga", 0.3115, 0.3535, 0.6754], ["Ti", 0.7814, 0.185, 0.7637], ["Ga", 0.9303, 0.2112, 0.8764], ["Ti", 0.2243, 0.0749, 0.7877], ["N", 0.1166, 0.6632, 0.8595], ["O", 0.4641, 0.6778, 0.7568], ["O", 0.9843, 0.8294, 0.6933], ["O", 0.1438, 0.8279, 0.6479], ["O", 0.8095, 0.1734, 0.6489], ["O", 0.6781, 0.8589, 0.6476], ["O", 0.6591, 0.3228, 0.9613], ["Ga", 0.7454, 0.2419, 0.9315], ["O", 0.7318, 0.1142, 0.803], ["O", 0.9675, 0.324, 0.701], ["O", 0.9326, 0.6713, 0.9016], ["O", 0.6148, 0.0138, 0.7494], ["O", 0.1756, 0.5629, 0.7961], ["O", 0.794, 0.8512, 0.7977], ["Ga", 0.6262, 0.8591, 0.7696], ["O", 0.1203, 0.9766, 0.915], ["O", 0.3629, 0.1979, 0.7629], ["O", 0.246, 0.931, 0.8075], ["O", 0.7904, 0.3563, 0.7577], ["Ga", 0.3727, 0.8379, 0.9408], ["O", 0.8912, 0.3975, 0.9111], ["Ti", 0.8298, 0.8483, 0.6754], ["O", 0.977, 0.3774, 0.8553], ["Ga", 0.8103, 0.5082, 0.7361], ["O", 0.2389, 0.522, 0.9087], ["O", 0.6041, 0.1237, 0.696], ["O", 0.9236, 0.1575, 0.7509], ["Ga", 0.8561, 0.3437, 0.6743], ["O", 0.3035, 0.8295, 0.752], ["Ga", 0.5576, 0.633, 0.7269], ["Ti", 0.0604, 0.8002, 0.9283], ["O", 0.6573, 0.3291, 0.6486], ["O", 0.8244, 0.6669, 0.6482], ["Ga", 0.2958, 0.4081, 0.8853], ["O", 0.173, 0.8396, 0.9649], ["O", 0.7519, 0.4559, 0.8616], ["O", 0.9946, 0.9856, 0.648], ["O", 0.4936, 0.8478, 0.8], ["Ga", 0.1433, 0.8025, 0.7295], ["Ga", 0.8891, 0.8279, 0.7622], ["Ga", 0.1782, 0.1403, 0.9398], ["O", 0.2725, 0.0554, 0.8653], ["Ga", 0.9897, 0.1746, 0.7114], ["O", 0.3307, 0.6716, 0.9644], ["Ga", 0.1705, 0.4984, 0.9459], ["Ti", 0.8206, 0.8713, 0.8373], ["N", 0.1704, 0.181, 0.7002], ["Ti", 0.5039, 0.3435, 0.9359], ["O", 0.953, 0.6993, 0.7498], ["O", 0.3471, 0.1867, 0.9641], ["O", 0.8499, 0.6958, 0.9613], ["O", 0.3688, 0.5268, 0.7009]]}, "structure_after_r2scan": {"lattice_angstrom": [[9.228, 5.328, 0.0], [-9.228, 5.328, 0.0], [0.0, 0.0, 44.84]], "sites_fractional": [["Si", 0.9964, 0.4985, 0.6106], ["Si", 0.1611, 0.83, 0.6109], ["Si", 0.9972, 0.997, 0.6111], ["Si", 0.1664, 0.3323, 0.6122], ["Si", 0.3301, 0.6632, 0.6111], ["Si", 0.3277, 0.1596, 0.6106], ["Si", 0.4957, 0.4935, 0.6127], ["Si", 0.6646, 0.8335, 0.611], ["Si", 0.4968, 0.9966, 0.6096], ["Si", 0.661, 0.33, 0.6108], ["Si", 0.8284, 0.6645, 0.6112], ["Si", 0.8278, 0.1665, 0.6118], ["C", 0.1638, 0.6646, 0.5974], ["C", 0.3291, 0.9945, 0.5966], ["C", 0.1631, 0.1641, 0.5974], ["C", 0.3324, 0.4982, 0.5976], ["C", 0.4973, 0.8301, 0.5972], ["C", 0.4953, 0.3291, 0.5971], ["C", 0.6618, 0.6639, 0.5982], ["C", 0.8318, 0.0008, 0.5978], ["C", 0.6634, 0.1655, 0.5965], ["C", 0.8288, 0.4977, 0.5974], ["C", 0.9955, 0.8304, 0.5968], ["C", 0.9976, 0.3315, 0.5983], ["Si", 0.1662, 0.6664, 0.5551], ["Si", 0.3324, 0.9989, 0.5548], ["Si", 0.166, 0.1662, 0.5553], ["Si", 0.3336, 0.4997, 0.5554], ["Si", 0.4995, 0.8324, 0.555], ["Si", 0.499, 0.3325, 0.5551], ["Si", 0.6654, 0.6659, 0.5555], ["Si", 0.8334, 0.0006, 0.5553], ["Si", 0.6663, 0.1668, 0.5548], ["Si", 0.8323, 0.4995, 0.5551], ["Si", 0.9991, 0.8327, 0.555], ["Si", 0.9995, 0.3327, 0.5555], ["C", 0.1667, 0.5, 0.5411], ["C", 0.3333, 0.8333, 0.5411], ["C", 0.1667, 1.0, 0.5411], ["C", 0.3333, 0.3333, 0.5411], ["C", 0.5, 0.6667, 0.5411], ["C", 0.5, 0.1667, 0.5411], ["C", 0.6667, 0.5, 0.5411], ["C", 0.8333, 0.8333, 0.5411], ["C", 0.6667, 1.0, 0.5411], ["C", 0.8333, 0.3333, 0.5411], ["C", 0.0, 0.6667, 0.5411], ["C", 0.0, 0.1667, 0.5411], ["Si", 0.1667, 0.5, 0.4988], ["Si", 0.3333, 0.8333, 0.4988], ["Si", 0.1667, 1.0, 0.4988], ["Si", 0.3333, 0.3333, 0.4988], ["Si", 0.5, 0.6667, 0.4988], ["Si", 0.5, 0.1667, 0.4988], ["Si", 0.6667, 0.5, 0.4988], ["Si", 0.8333, 0.8333, 0.4988], ["Si", 0.6667, 1.0, 0.4988], ["Si", 0.8333, 0.3333, 0.4988], ["Si", 0.0, 0.6667, 0.4988], ["Si", 0.0, 0.1667, 0.4988], ["C", 0.1667, 0.6667, 0.4848], ["C", 0.3333, 0.0, 0.4848], ["C", 0.1667, 0.1667, 0.4848], ["C", 0.3333, 0.5, 0.4848], ["C", 0.5, 0.8333, 0.4848], ["C", 0.5, 0.3333, 0.4848], ["C", 0.6667, 0.6667, 0.4848], ["C", 0.8333, 0.0, 0.4848], ["C", 0.6667, 0.1667, 0.4848], ["C", 0.8333, 0.5, 0.4848], ["C", 0.0, 0.8333, 0.4848], ["C", 0.0, 0.3333, 0.4848], ["Si", 0.1667, 0.6667, 0.4427], ["Si", 0.3333, 0.0, 0.4427], ["Si", 0.1667, 0.1667, 0.4427], ["Si", 0.3333, 0.5, 0.4427], ["Si", 0.5, 0.8333, 0.4427], ["Si", 0.5, 0.3333, 0.4427], ["Si", 0.6667, 0.6667, 0.4427], ["Si", 0.8333, 0.0, 0.4427], ["Si", 0.6667, 0.1667, 0.4427], ["Si", 0.8333, 0.5, 0.4427], ["Si", 0.0, 0.8333, 0.4427], ["Si", 0.0, 0.3333, 0.4427], ["C", 1.0, 0.5, 0.4288], ["C", 0.1667, 0.8333, 0.4288], ["C", 0.0, 0.0, 0.4288], ["C", 0.1667, 0.3333, 0.4288], ["C", 0.3333, 0.6667, 0.4288], ["C", 0.3333, 0.1667, 0.4288], ["C", 0.5, 0.5, 0.4288], ["C", 0.6667, 0.8333, 0.4288], ["C", 0.5, 1.0, 0.4288], ["C", 0.6667, 0.3333, 0.4288], ["C", 0.8333, 0.6667, 0.4288], ["C", 0.8333, 0.1667, 0.4288], ["Si", 1.0, 0.5, 0.3865], ["Si", 0.1667, 0.8333, 0.3865], ["Si", 0.0, 0.0, 0.3865], ["Si", 0.1667, 0.3333, 0.3865], ["Si", 0.3333, 0.6667, 0.3865], ["Si", 0.3333, 0.1667, 0.3865], ["Si", 0.5, 0.5, 0.3865], ["Si", 0.6667, 0.8333, 0.3865], ["Si", 0.5, 1.0, 0.3865], ["Si", 0.6667, 0.3333, 0.3865], ["Si", 0.8333, 0.6667, 0.3865], ["Si", 0.8333, 0.1667, 0.3865], ["C", 0.1667, 0.6667, 0.3725], ["C", 0.3333, 0.0, 0.3725], ["C", 0.1667, 0.1667, 0.3725], ["C", 0.3333, 0.5, 0.3725], ["C", 0.5, 0.8333, 0.3725], ["C", 0.5, 0.3333, 0.3725], ["C", 0.6667, 0.6667, 0.3725], ["C", 0.8333, 0.0, 0.3725], ["C", 0.6667, 0.1667, 0.3725], ["C", 0.8333, 0.5, 0.3725], ["C", 0.0, 0.8333, 0.3725], ["C", 0.0, 0.3333, 0.3725], ["H", 0.1667, 0.6667, 0.3486], ["H", 0.3333, 0.0, 0.3486], ["H", 0.1667, 0.1667, 0.3486], ["H", 0.3333, 0.5, 0.3486], ["H", 0.5, 0.8333, 0.3486], ["H", 0.5, 0.3333, 0.3486], ["H", 0.6667, 0.6667, 0.3486], ["H", 0.8333, 0.0, 0.3486], ["H", 0.6667, 0.1667, 0.3486], ["H", 0.8333, 0.5, 0.3486], ["H", 0.0, 0.8333, 0.3486], ["H", 0.0, 0.3333, 0.3486], ["Si", 0.0056, 0.5029, 0.9996], ["Si", 0.1685, 0.8352, 0.0009], ["Si", 0.0033, 0.0077, 0.9987], ["Si", 0.1692, 0.3337, 0.0001], ["Si", 0.3356, 0.6682, 0.0015], ["Si", 0.3382, 0.169, 0.0012], ["Si", 0.5065, 0.5027, 0.0005], ["Si", 0.6702, 0.8351, 0.0008], ["Si", 0.5007, 0.9996, 0.9991], ["Si", 0.6692, 0.3335, 0.9993], ["Si", 0.8407, 0.6729, 0.9986], ["Si", 0.8321, 0.1682, 0.9998], ["C", 0.1694, 0.6688, 0.0148], ["C", 0.3364, 0.0015, 0.014], ["C", 0.1712, 0.1691, 0.0141], ["C", 0.3373, 0.5015, 0.0138], ["C", 0.5027, 0.8348, 0.0139], ["C", 0.5045, 0.3356, 0.0142], ["C", 0.6718, 0.6692, 0.0139], ["C", 0.835, 0.003, 0.0139], ["C", 0.6662, 0.1672, 0.0136], ["C", 0.8366, 0.5025, 0.0122], ["C", 0.0029, 0.8383, 0.0135], ["C", 0.0012, 0.3336, 0.0136], ["Si", 0.1668, 0.6668, 0.0564], ["Si", 0.3339, 0.0001, 0.0561], ["Si", 0.167, 0.1667, 0.0561], ["Si", 0.334, 0.5001, 0.0561], ["Si", 0.5004, 0.8337, 0.0561], ["Si", 0.5009, 0.3337, 0.0562], ["Si", 0.6679, 0.6671, 0.0561], ["Si", 0.8338, 0.0006, 0.0559], ["Si", 0.6662, 0.1665, 0.0559], ["Si", 0.8338, 0.5004, 0.0554], ["Si", 0.0001, 0.8342, 0.0557], ["Si", 0.9999, 0.3331, 0.0558], ["C", 0.1667, 0.5, 0.0701], ["C", 0.3333, 0.8333, 0.0701], ["C", 0.1667, 1.0, 0.0701], ["C", 0.3333, 0.3333, 0.0701], ["C", 0.5, 0.6667, 0.0701], ["C", 0.5, 0.1667, 0.0701], ["C", 0.6667, 0.5, 0.0701], ["C", 0.8333, 0.8333, 0.0701], ["C", 0.6667, 1.0, 0.0701], ["C", 0.8333, 0.3333, 0.0701], ["C", 0.0, 0.6667, 0.0701], ["C", 0.0, 0.1667, 0.0701], ["Si", 0.1667, 0.5, 0.1123], ["Si", 0.3333, 0.8333, 0.1123], ["Si", 0.1667, 1.0, 0.1123], ["Si", 0.3333, 0.3333, 0.1123], ["Si", 0.5, 0.6667, 0.1123], ["Si", 0.5, 0.1667, 0.1123], ["Si", 0.6667, 0.5, 0.1123], ["Si", 0.8333, 0.8333, 0.1123], ["Si", 0.6667, 1.0, 0.1123], ["Si", 0.8333, 0.3333, 0.1123], ["Si", 0.0, 0.6667, 0.1123], ["Si", 0.0, 0.1667, 0.1123], ["C", 0.1667, 0.6667, 0.1264], ["C", 0.3333, 0.0, 0.1264], ["C", 0.1667, 0.1667, 0.1264], ["C", 0.3333, 0.5, 0.1264], ["C", 0.5, 0.8333, 0.1264], ["C", 0.5, 0.3333, 0.1264], ["C", 0.6667, 0.6667, 0.1264], ["C", 0.8333, 0.0, 0.1264], ["C", 0.6667, 0.1667, 0.1264], ["C", 0.8333, 0.5, 0.1264], ["C", 0.0, 0.8333, 0.1264], ["C", 0.0, 0.3333, 0.1264], ["Si", 0.1667, 0.6667, 0.1685], ["Si", 0.3333, 0.0, 0.1685], ["Si", 0.1667, 0.1667, 0.1685], ["Si", 0.3333, 0.5, 0.1685], ["Si", 0.5, 0.8333, 0.1685], ["Si", 0.5, 0.3333, 0.1685], ["Si", 0.6667, 0.6667, 0.1685], ["Si", 0.8333, 0.0, 0.1685], ["Si", 0.6667, 0.1667, 0.1685], ["Si", 0.8333, 0.5, 0.1685], ["Si", 0.0, 0.8333, 0.1685], ["Si", 0.0, 0.3333, 0.1685], ["C", 1.0, 0.5, 0.1824], ["C", 0.1667, 0.8333, 0.1824], ["C", 0.0, 0.0, 0.1824], ["C", 0.1667, 0.3333, 0.1824], ["C", 0.3333, 0.6667, 0.1824], ["C", 0.3333, 0.1667, 0.1824], ["C", 0.5, 0.5, 0.1824], ["C", 0.6667, 0.8333, 0.1824], ["C", 0.5, 1.0, 0.1824], ["C", 0.6667, 0.3333, 0.1824], ["C", 0.8333, 0.6667, 0.1824], ["C", 0.8333, 0.1667, 0.1824], ["Si", 1.0, 0.5, 0.2246], ["Si", 0.1667, 0.8333, 0.2246], ["Si", 0.0, 0.0, 0.2246], ["Si", 0.1667, 0.3333, 0.2246], ["Si", 0.3333, 0.6667, 0.2246], ["Si", 0.3333, 0.1667, 0.2246], ["Si", 0.5, 0.5, 0.2246], ["Si", 0.6667, 0.8333, 0.2246], ["Si", 0.5, 1.0, 0.2246], ["Si", 0.6667, 0.3333, 0.2246], ["Si", 0.8333, 0.6667, 0.2246], ["Si", 0.8333, 0.1667, 0.2246], ["C", 0.1667, 0.6667, 0.2387], ["C", 0.3333, 0.0, 0.2387], ["C", 0.1667, 0.1667, 0.2387], ["C", 0.3333, 0.5, 0.2387], ["C", 0.5, 0.8333, 0.2387], ["C", 0.5, 0.3333, 0.2387], ["C", 0.6667, 0.6667, 0.2387], ["C", 0.8333, 0.0, 0.2387], ["C", 0.6667, 0.1667, 0.2387], ["C", 0.8333, 0.5, 0.2387], ["C", 0.0, 0.8333, 0.2387], ["C", 0.0, 0.3333, 0.2387], ["H", 0.1667, 0.6667, 0.2625], ["H", 0.3333, 0.0, 0.2625], ["H", 0.1667, 0.1667, 0.2625], ["H", 0.3333, 0.5, 0.2625], ["H", 0.5, 0.8333, 0.2625], ["H", 0.5, 0.3333, 0.2625], ["H", 0.6667, 0.6667, 0.2625], ["H", 0.8333, 0.0, 0.2625], ["H", 0.6667, 0.1667, 0.2625], ["H", 0.8333, 0.5, 0.2625], ["H", 0.0, 0.8333, 0.2625], ["H", 0.0, 0.3333, 0.2625], ["O", 0.4617, 0.3525, 0.8654], ["Ti", 0.1704, 0.0053, 0.6741], ["Ti", 0.3033, 0.6836, 0.8811], ["Ti", 0.5835, 0.9767, 0.829], ["Ga", 0.4518, 0.9617, 0.7216], ["O", 0.5029, 0.0004, 0.6461], ["O", 0.0833, 0.9432, 0.7585], ["O", 0.6252, 0.492, 0.7297], ["O", 0.5778, 0.123, 0.8481], ["O", 0.1847, 0.1355, 0.8167], ["O", 0.1752, 0.3372, 0.648], ["Ga", 0.4925, 0.1572, 0.668], ["O", 0.5631, 0.2238, 0.911], ["O", 0.3829, 0.8456, 0.8541], ["Ti", 0.1269, 0.0738, 0.8542], ["Ga", 0.6616, 0.8983, 0.8928], ["Ga", 0.32, 0.1707, 0.7234], ["O", 0.4696, 0.301, 0.6938], ["O", 0.4765, 0.8006, 0.9074], ["Ti", 0.2119, 0.8506, 0.8466], ["O", 0.3176, 0.5346, 0.8577], ["O", 0.6788, 0.8333, 0.9639], ["O", 0.4933, 0.4725, 0.6494], ["O", 0.2255, 0.7621, 0.9142], ["N", 0.1453, 0.6698, 0.6994], ["Ga", 0.4805, 0.1817, 0.872], ["O", 0.8203, 0.9885, 0.6936], ["O", 0.1753, 0.3406, 0.9636], ["O", 0.7671, 0.8266, 0.9128], ["O", 0.6988, 0.6661, 0.854], ["O", 0.3253, 0.661, 0.6477], ["Ti", 0.9359, 0.4995, 0.8814], ["O", 0.671, 0.6738, 0.6912], ["Ga", 0.3164, 0.6973, 0.7775], ["O", 0.1299, 0.2199, 0.8804], ["N", 0.291, 0.9881, 0.7071], ["O", 0.022, 0.5093, 0.9634], ["O", 0.6214, 0.5136, 0.9143], ["O", 0.6645, 0.8901, 0.8517], ["O", 0.3344, 0.2923, 0.9187], ["Ga", 0.839, 0.0028, 0.9412], ["O", 0.5313, 0.5059, 0.9638], ["Ti", 0.6435, 0.4839, 0.6825], ["Ga", 0.1456, 0.5017, 0.8351], ["Ga", 0.6916, 0.678, 0.9413], ["N", 0.8192, 0.4839, 0.6929], ["O", 0.0242, 0.8689, 0.8493], ["O", 0.8134, 0.1576, 0.963], ["Ti", 0.3171, 0.6578, 0.6875], ["O", 0.932, 0.0433, 0.8513], ["N", 0.0066, 0.0332, 0.9609], ["Ti", 0.0052, 0.6597, 0.6748], ["Ti", 0.6471, 0.5039, 0.873], ["O", 0.7228, 0.7901, 0.7477], ["O", 0.4788, 0.8306, 0.6965], ["Ga", 0.652, 0.9931, 0.6722], ["N", 0.3171, 0.1348, 0.6488], ["N", 0.7895, 0.0912, 0.9065], ["O", 0.4964, 0.9898, 0.9623], ["O", 0.9884, 0.5028, 0.6474], ["Ga", 0.3069, 0.3463, 0.6755], ["Ti", 0.779, 0.1679, 0.764], ["Ga", 0.9355, 0.1918, 0.8762], ["Ti", 0.2228, 0.0417, 0.7865], ["N", 0.1252, 0.6443, 0.8598], ["O", 0.4479, 0.6693, 0.7527], ["O", 0.9853, 0.8239, 0.6933], ["O", 0.1445, 0.8254, 0.6477], ["O", 0.8089, 0.1696, 0.6488], ["O", 0.6773, 0.8524, 0.6477], ["O", 0.6579, 0.3209, 0.962], ["Ga", 0.7413, 0.2242, 0.9297], ["O", 0.7288, 0.0816, 0.8016], ["O", 0.9734, 0.3185, 0.7004], ["O", 0.9396, 0.6532, 0.9021], ["O", 0.6091, 0.0059, 0.7478], ["O", 0.177, 0.5444, 0.7965], ["O", 0.8397, 0.8266, 0.8015], ["Ga", 0.6063, 0.8479, 0.7665], ["O", 0.1228, 0.9643, 0.9143], ["O", 0.362, 0.1713, 0.7629], ["O", 0.2429, 0.9011, 0.808], ["O", 0.7819, 0.3353, 0.7573], ["Ga", 0.3823, 0.8301, 0.9404], ["O", 0.901, 0.3792, 0.9119], ["Ti", 0.8287, 0.8394, 0.6752], ["O", 0.9838, 0.3585, 0.8553], ["Ga", 0.8001, 0.4865, 0.7356], ["O", 0.2365, 0.5076, 0.9088], ["O", 0.6034, 0.1178, 0.6955], ["O", 0.9194, 0.1404, 0.7501], ["Ga", 0.8609, 0.3397, 0.6742], ["O", 0.2985, 0.8238, 0.7516], ["Ga", 0.5523, 0.6181, 0.7272], ["Ti", 0.0661, 0.789, 0.9283], ["O", 0.6532, 0.3249, 0.6481], ["O", 0.8239, 0.6656, 0.6481], ["Ga", 0.2988, 0.3923, 0.8868], ["O", 0.1721, 0.8351, 0.9647], ["O", 0.7628, 0.4358, 0.8624], ["O", 0.9963, 0.9821, 0.6481], ["O", 0.4874, 0.8283, 0.799], ["Ga", 0.1371, 0.8027, 0.7302], ["Ga", 0.8881, 0.8039, 0.7632], ["Ga", 0.1811, 0.1276, 0.9396], ["O", 0.2874, 0.0416, 0.8652], ["Ga", 0.9901, 0.1656, 0.7109], ["O", 0.3307, 0.6645, 0.9641], ["Ga", 0.1668, 0.4915, 0.9461], ["Ti", 0.8343, 0.8459, 0.8398], ["N", 0.1711, 0.1752, 0.7003], ["Ti", 0.5111, 0.3363, 0.9374], ["O", 0.9417, 0.6727, 0.7488], ["O", 0.3489, 0.1804, 0.9642], ["O", 0.85, 0.6879, 0.9616], ["O", 0.3677, 0.519, 0.7002]]}, "definitions": "The barrier for holes is the channel's valence edge less the insulator's, and that for electrons is the insulator's conduction edge less the channel's. By our own rule, the glass's valence edge passes over one filled level for every 20 anions, which in oxides usually puts it 0.2 to 0.7 eV under the highest, and with nitrogen can put it further. Its conduction edge passes over up to as many empty levels that are spread over fewer than ten atoms.", "run_times": ["r²SCAN and HSE06 on the channel's crystal (8 atoms): 8 s on 16 vCPUs (Intel Xeon).", "melt, quench and vibrations of the glass with PET-MAD, 6 runs (118 atoms): 2,036 to 2,342 s each on 4 vCPUs (AMD EPYC).", "r²SCAN relaxation of the glass in the DFT code, 6 runs (118 atoms): 258 to 936 s each on 16 vCPUs (Intel Xeon).", "levels of the glass in the DFT code, once with HSE06 and twice with dielectric-dependent PBE0, 6 runs (118 atoms): 484 to 1,253 s each on 16 vCPUs (AMD EPYC, Intel Xeon).", "melt and quench of the insulator on the channel with PET-MAD, 10 runs (284 atoms): 978 to 1,568 s each on 16 vCPUs (AMD EPYC).", "r²SCAN relaxation of the stack in the DFT code, 10 runs (380 atoms): 224 to 611 s each on 16 vCPUs (Intel Xeon)."]}